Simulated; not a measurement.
{"formula": "RbCoBr4", "space_group": "I4_1/amd", "property": "magnetic ground state among collinear orders", "method": {"name": "r²SCAN+U+rVV10 (U = 2.3 eV on Co)", "program": "dft", "known_error": "On oxides and halides with a U in our tests, it told rightly whether a magnet has a net moment or is an antiferromagnet in 158 of 184, missed measured ordered moments by 0.3 μB on average, and gave an order to 10 of 11 that really have none. Its competing phases and elements may have used any of our builds. Put on one zero, their energies agreed within 0.13 meV per atom in nine of ten, but about one magnetic run in fifty ended in another state."}, "notes": ["The moments are spins alone, and a site's is that within a sphere whose radius is about 0.4 of its atom's shortest bond.", "In our tests on five chlorides and bromides, the gap in r²SCAN with a U was up to 1.5 eV too narrow."], "caution": "Some of these results are doubtful; see the notes after them.", "structure": {"origin_choice": 2, "cell": {"a": 10.496, "c": 8.335}, "sites": [["Rb", "4a", 0, 0.75, 0.125], ["Co", "4b", 0, 0.25, 0.375], ["Br", "16h", 0, 0.0666, 0.2191]], "relaxed_in": "r²SCAN+U+rVV10 (U = 2.3 eV on Co)", "starting_structure": "a calculated one from the Alexandria database"}, "values": {"magnetic_order": "antiferromagnetic", "kind_of_order_is_decided_in_this_method": true, "net_moment_μB_per_formula_unit": 0.0, "site_moments_μB": {"Co": [2.8, -2.8], "Br": [0.15, -0.15]}, "list_of_orders": [{"order": "the ground state's order (spins opposed in all of the Co–Co pairs at 5.64 Å)", "energy_meV_per_magnetic_atom": -15.4}, {"order": "spins opposed in 1/4 of the Co–Co pairs at 5.64 Å", "energy_meV_per_magnetic_atom": -11.2}, {"order": "spins opposed in half of the Co–Co pairs at 5.64 Å", "energy_meV_per_magnetic_atom": -8.2}, {"order": "spins opposed in 3/4 of the Co–Co pairs at 5.64 Å", "energy_meV_per_magnetic_atom": -5.1}, {"order": "parallel spins", "energy_meV_per_magnetic_atom": 0}]}, "ground_state": {"method": "r²SCAN+U+rVV10", "program": "dft", "energy_above_hull_meV_per_atom": 164}, "notes_on_the_results": {"notes": ["By their coarse meshes of k-points, the list's energies can be several meV off.", "Spins are opposed in all of the Co–Co pairs at 5.65 Å and in all at 8.16 Å. The spins form alternating (110) layers, 3.7 Å apart.", "This is the lowest state found from six collinear starts. The list's distances and energies, per Co, are from rougher runs with fewer k-points, on the structure relaxed from parallel spins. With the two compared states relaxed and with the full k-points, this state lies 16.2 meV per Co below parallel spins. The list leaves out the state without moments, which lies at +2385.", "The electrons with a U may settle in several states, and this is the lowest that a search found in this cell."]}}